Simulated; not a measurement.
{"formula": "Ca2LaZn2Ga2", "space_group": "R-3m", "property": "optical response and colour of a metal", "method": {"name": "r²SCAN", "program": "dft", "known_error": "In our tests on 21 metals, its reflectance near 633 nm missed the measured one by 4 percentage points in the median, but by 19 to 28 in copper, TiN and AuAl₂, and in an earlier test by 38 in VN."}, "notes": ["The spectrum is that of independent particles, without local fields or spin–orbit coupling. The free electrons' damping isn't calculated, but taken as 0.1 eV. The transitions between bands are smeared by 0.1 eV, and their lifetimes, which would smooth peaks and dips, are left out.", "A reflectance is a flat surface's at normal incidence, and the colour is that of its mirror reflection in daylight. They and ε are means over polarisations. The film is free-standing and has that mean ε, and the sunlight is AM1.5G. The sphere is far smaller than the wavelength, and a value for a range is a mean over photon energy.", "r²SCAN misplaces the f levels of La, so the transitions from or to them are unreliable.", "The lowest plasmon is taken as the first energy at which ε₁ rises through zero with an ε₂ under 2, or under 5 if that zero is sharp. The strongest peak of energy loss can lie far higher. Over 8 eV ε₁ often grazes zero, so the plasmon can be many eV wide, and another zero could have counted. Its energy hasn't been tested against measurement."], "structure": {"cell": {"a": 4.424, "c": 32.411}, "sites": [["Ca", "6c", 0, 0, 0.1196], ["La", "3a", 0, 0, 0], ["Zn", "6c", 0, 0, 0.3961], ["Ga", "6c", 0, 0, 0.2699]], "relaxed_in": "r²SCAN", "starting_structure": "a calculated one from the Alexandria database"}, "values": {"unscreened_plasma_energy_of_free_electrons_eV": 3.28, "least_unscreened_plasma_energy_over_polarisations_eV": 2.98, "polarisation_of_plasmon_and_onset": "along c", "lowest_plasmon_eV": 11.9, "interband_onset_eV": null, "reflectance_percent": {"450 nm": 49, "550 nm": 52, "633 nm": 58, "650 nm": 58}, "permittivity_at_633_nm": {"ε1": -6.0, "ε2": 16}, "interband_ε2": {"0.5 eV": 47, "0.75 eV": 31, "1 eV": 27, "1.25 eV": 31, "1.5 eV": 20, "2 eV": 14, "3 eV": 7.2, "5 eV": 7.3}, "plasmonic_quality_−ε1/ε2_at_633_nm": 0.38, "colour_CIELAB": {"L*": 78, "a*": 2, "b*": 5, "C*": 5}, "sunlight_absorbed_by_an_opaque_piece_percent": 43, "daylight_through_a_10_nm_film_percent": 34, "width_of_hyperbolic_range_eV": 0.0, "absorption_of_a_small_sphere_in_water_um2_per_um3": {"400 to 700 nm": 27, "700 to 1350 nm": 6.0}, "mean_interband_ε2_from_800_to_2500_nm": 30}, "ground_state": {"method": "r²SCAN", "program": "dft", "energy_above_hull_meV_per_atom": 22, "magnetic_order": "none"}, "notes_on_the_results": {"notes": ["The free electrons' plasma energy is 3.28 eV (3.0 across c and 3.8 along c). The plasmon is given for light polarised along c, where the crystal conducts best. That polarisation's ε₁ first rises through zero at 3.30 eV, but with an ε₂ of 5.5 that is too damped to count as a plasmon. The lowest zero that is sharp, or has little loss, is the plasmon at 11.90 eV.", "Up to 8 eV, the mean ε₂ of the transitions between bands has local peaks of 48 at 0.5 eV and 8.2 at 4.8 eV. For light polarised along c, the ε₂ of the transitions between bands is already over 1 at 0.3 eV, the lowest energy that is looked at, so no onset is given. A clear window, in which it stays under 1 just above the plasmon, is looked for only where the plasmon lies under 5 eV.", "At 633 nm, depending on the polarisation, it reflects 61% across c and 54% along c, a contrast of 7 points.", "The absorption of a small sphere of it in water has no strong, clear peak between 0.5 and 5 eV, but rises to 69 μm² per μm³ by 5 eV. The sphere's plasmon needs ε₁ near −3.5 and a small ε₂.", "From 0.43 eV to 1.22 eV, ε₁ is negative for one polarisation and positive for another, and that is the widest of several such stretches. But to count as hyperbolic it has to be larger in size than ε₂ in both, and no such range is 0.05 eV wide. Within that stretch it comes nearest at 0.93 eV, where ε is 6.1 + 28i across c and −5.3 + 24i along c."]}, "run_times": {"this_property": ["r²SCAN single point with independent-particle optics (7 atoms, 432 k-points, 114 bands, k·p interpolation between the k-points): 88 s on 4 vCPUs (AMD EPYC)."]}}